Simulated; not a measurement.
{"formula": "BaAg6As2", "space_group": "P4/mmm", "property": "Bader charges", "method": {"name": "r²SCAN, with Bader's analysis of the density", "program": "our DFT code", "known_error": "In our tests on over 100 crystals, our DFT code's and VASP's mean charges of an element differed by 0.01 e in the median, and by about 0.3 e at most, in perchlorates, where our DFT code's match a calculation with all the electrons."}, "notes": ["A Bader charge is not an oxidation state: in a salt it's usually smaller, and in an alloy it also counts how the atoms share the space.", "Our own script averages the atoms' charges, and gives any maximum of the density on a bond between two like atoms of a non-metal or metalloid to those atoms.", "Electrons between the atoms, as in an electride, count as an atom's unless the density has a maximum there."], "values": {"mean_charges_e": {"Ba": 1.36, "Ag": 0.0, "As": -0.7}, "mean_basin_volumes_Å3": {"Ba": 26.8, "Ag": 18.7, "As": 25.3}}, "structure": {"cell": {"a": 4.452, "c": 9.566}, "sites": [["Ba", "1a", 0, 0, 0], ["Ag", "1b", 0, 0, 0.5], ["Ag", "1d", 0.5, 0.5, 0.5], ["Ag", "4i", 0, 0.5, 0.3114], ["As", "2h", 0.5, 0.5, 0.1588]], "relaxed_in": "r²SCAN", "starting_structure": "a calculated one, made by putting other elements into a structure from the Materials Project or the Crystallography Open Database and relaxing it with the learned potential PET-OMat"}, "ground_state": {"method": "r²SCAN", "program": "our DFT code", "energy_above_hull_meV_per_atom": 24, "magnetic_order": "none"}, "run_times": {"this_property": ["Our DFT code, r²SCAN single point with Bader charges (9 atoms, 486 k-points): 24 s on 4 vCPUs (AMD EPYC)."]}}